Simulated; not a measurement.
{"formula": "Sr2Pd6SnB", "space_group": "R-3m", "property": "orbital make-up of the electronic states", "method": {"name": "r²SCAN, with Löwdin's projections of the states", "program": "our DFT code", "known_error": "In our tests on 61 crystals, our DFT code and VASP agreed within 0.05 eV on a centre and 1 point on a share nine times in ten, but another choice of orbitals often changes a share by 10 to 60% of itself, and typically moves a centre by 0.1 eV, or by 0.3 for an early metal's d and 0.7 for a metal's p."}, "notes": ["Our DFT code projects the states on free atoms' orbitals, made orthogonal by Löwdin's method, and our own script averages over energy, so counts and shares are approximate.", "A shell's centre is the mean energy of the middle 80% of its filled states, over all its element's atoms, and its marks are the means around their 10% and 90% points. Its count includes its share of the bonds, so a formally empty shell has one too.", "Energies are from the Fermi level, and states are counted down to −12 eV, or −17 for Sn 5s, Sn 5p and B 2p. A shell may have gaps between its marks, so its centre is a mean and needn't be a level. Weight in a distant band can pull a mark far out, and the centre too.", "Densities of states are of both spins, and are converged to about 5%, except beside narrow peaks and in dips. Those at the Fermi level are averaged over about 0.1 eV, so beside a steep edge they take in its tail.", "The rest of the states lies in shells that aren't named, such as most elements' outer s, or in no orbital, as between the atoms. Most metals' empty p shells aren't projected on, so their neighbours' counts and shares take in part of that weight.", "The empty d shell of Sr is projected on for the shares, and not for the counts.", "The d shell of Sr is wide enough to take in part of the neighbours' states, so its weight at the Fermi level can be too high.", "These states are calculated without spin–orbit coupling, which would split Sn 5p."], "structure": {"cell": {"a": 5.911, "c": 19.389}, "sites": [["Sr", "6c", 0, 0, 0.2749], ["Pd", "18h", 0.1595, 0.8405, 0.1097], ["Sn", "3a", 0, 0, 0], ["B", "3b", 0, 0, 0.5]], "relaxed_in": "r²SCAN", "starting_structure": "a calculated one from the Alexandria database"}, "values": {"filled_shells": {"Pd 4d": {"electrons_per_atom": 9.4, "centre_eV": -3.0, "lower_mark_eV": -4.8, "upper_mark_eV": -1.7}, "Sn 5s": {"electrons_per_atom": 1.4, "centre_eV": -8.01, "lower_mark_eV": -9.0, "upper_mark_eV": -3.6}, "Sn 5p": {"electrons_per_atom": 3.1, "centre_eV": -2.89, "lower_mark_eV": -5.1, "upper_mark_eV": -0.5}, "B 2p": {"electrons_per_atom": 2.5, "centre_eV": -4.28, "lower_mark_eV": -6.0, "upper_mark_eV": -0.5}}, "states_at_the_fermi_level_per_eV_per_atom": 0.39, "mean_states_per_eV_per_atom_in_ranges_from_the_fermi_level": {"−1.5 to 0 eV": 0.38, "−0.3 to 0 eV": 0.38, "0 to 0.3 eV": 0.43, "0 to 1.5 eV": 0.36}, "shares_at_the_fermi_level_percent": {"Pd 4d": 31, "Sn 5p": 18, "Sr 4d": 14, "B 2p": 13, "Sn 5s": 1, "the rest": 23}, "states_at_the_fermi_level_per_eV_per_atom_of_its_element": {"Sr 4d": 0.28, "Pd 4d": 0.2, "Sn 5s": 0.022, "Sn 5p": 0.72, "B 2p": 0.51}}, "ground_state": {"method": "r²SCAN", "program": "our DFT code", "energy_above_hull_meV_per_atom": 11, "magnetic_order": "none"}, "notes_on_the_results": {"notes": ["Within 1.5 eV of the Fermi level the density of states, per eV and atom and averaged over about 0.1 eV, is highest (1.06) at the lower end of that range. Within 1.5 eV of the Fermi level it is lowest (0.22) at the upper end of that range."]}, "run_times": {"this_property": ["Our DFT code, r²SCAN single point with density of states, 2 runs (10 atoms, 7×7×7 k-mesh, 13×13×13 k-mesh for the density of states): 22 to 29 s each on 16 vCPUs (AMD EPYC).", "Of these, the runs added for the analysis of the shells (methods run: r²SCAN) used 5.9 vCPU-minutes.", "Of these, the runs added for the analysis of the Fermi level (methods run: r²SCAN) used 7.7 vCPU-minutes.", "A calculation may also rest on runs that weren't added for it."]}}